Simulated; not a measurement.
{"formula": "Sr2CoPdAs4", "space_group": "Amm2", "property": "electric field gradients and quadrupole couplings", "method": {"name": "r²SCAN", "program": "dft", "known_error": "In our tests on 74 crystals, none a known magnet or with a U, 83 quadrupole couplings lay typically 10% from the measured ones, but small ones can be far off, and in four salts with nearly degenerate d orbitals Fe's Mössbauer splittings were mostly 1.6 to 3 times too large."}, "notes": ["The gradients are for atoms at rest. Vzz is the tensor's principal value of largest size. A coupling is the size of eQVzz/h, for the isotope's tabulated quadrupole moment Q (Stone, IAEA, INDC(NDS)-0833, 2021). A site's number counts its element's sites in the structure's order.", "The gradients are those of the magnetic state, whose order, uneven filling of the orbitals or slight distortion can give a site a gradient or an asymmetry that the structure's symmetry forbids. Where it makes a site's atoms differ, the largest is given. An NQR line leaves out the hyperfine field of that order, which would split it.", "The remaining notes are on the crystal's structure and ground state.", "r²SCAN puts the magnetic metals Cr, Fe and Co too low in energy beside many of their compounds, so one that has been made can seem unstable, most of all where that element is among its competing phases.", "r²SCAN can give a metal moments that are too large, or that the real one lacks, and can choose the wrong order."], "caution": "Some of these results are doubtful; see the notes after them.", "structure": {"cell": {"a": 4.557, "b": 4.447, "c": 16.691}, "sites": [["Sr", "2a", 0, 0, 0], ["Sr", "2b", 0.5, 0, 0.2106], ["Co", "2a", 0, 0, 0.7905], ["Pd", "2b", 0.5, 0, 0.4219], ["As", "2a", 0, 0, 0.3527], ["As", "2a", 0, 0, 0.6502], ["As", "2b", 0.5, 0, 0.5724], ["As", "2b", 0.5, 0, 0.8477]], "relaxed_in": "r²SCAN", "starting_structure": "a calculated one from the Open Quantum Materials Database"}, "values": {"sites": {"Sr1": {"Vzz_1e21_V_per_m2": -0.6, "asymmetry": 0.43, "isotope": "87Sr", "quadrupole_coupling_size_MHz": 4.45, "highest_NQR_line_MHz": 0.73}, "Sr2": {"Vzz_1e21_V_per_m2": 1.33, "asymmetry": 0.75, "isotope": "87Sr", "quadrupole_coupling_size_MHz": 9.81, "highest_NQR_line_MHz": 1.56}, "Co": {"Vzz_1e21_V_per_m2": -3.39, "asymmetry": 0.06, "isotope": "59Co", "quadrupole_coupling_size_MHz": 34.4, "highest_NQR_line_MHz": 7.38}, "Pd": {"Vzz_1e21_V_per_m2": null}, "As1": {"Vzz_1e21_V_per_m2": 15.6, "asymmetry": 0.69, "Vzz_axis": "along a", "isotope": "75As", "quadrupole_coupling_size_MHz": 117, "highest_NQR_line_MHz": 63.1}, "As2": {"Vzz_1e21_V_per_m2": 23.8, "asymmetry": 0.26, "Vzz_axis": "along a", "isotope": "75As", "quadrupole_coupling_size_MHz": 179, "highest_NQR_line_MHz": 90.6}, "As3": {"Vzz_1e21_V_per_m2": 24.5, "asymmetry": 0.53, "Vzz_axis": "along a", "isotope": "75As", "quadrupole_coupling_size_MHz": 184, "highest_NQR_line_MHz": 96.4}, "As4": {"Vzz_1e21_V_per_m2": 13.9, "asymmetry": 0.72, "Vzz_axis": "along b", "isotope": "75As", "quadrupole_coupling_size_MHz": 104, "highest_NQR_line_MHz": 56.5}}}, "ground_state": {"method": "r²SCAN", "program": "dft", "energy_above_hull_meV_per_atom": 58, "magnetic_order": "antiferromagnetic"}, "notes_on_the_results": {"notes": ["In 10²¹ V/m², Vzz comes out as −3.38 (asymmetry 0.84) at Pd. That isn't given as a value, since it's what is left of large parts that cancel, on which our codes have disagreed.", "By Löwdin's projections, As1's p orbital along the axis of Vzz holds 1.05 electrons, and the two across it 1.28 each on average; As2's p orbital along the axis of Vzz holds 0.95 electrons, and the two across it 1.31 each on average; As3's p orbital along the axis of Vzz holds 0.95 electrons, and the two across it 1.32 each on average. These counts move charge from anions to cations, so they compare only between sites with like neighbours, and to about 0.03 electron. In our tests such counts followed large changes of a gradient, but not always those of about 10%.", "At Sr1, Sr2 and Co, a coarser mesh of k-points may change the gradient by up to a quarter, or by 0.04 × 10²¹ V/m² where it is small.", "Where the asymmetry is near 1, Vzz's sign and axis say little."]}, "run_times": {"this_property": ["r²SCAN single point with electric field gradients, 2 runs (16 atoms, spin-polarised): 2.6 min (288 k-points) and 4.2 min (576 k-points) on 16 vCPUs (AMD EPYC).", "r²SCAN single point (16 atoms, 288 k-points, spin-polarised): 1.7 min on 16 vCPUs (AMD EPYC).", "Together these used 2.3 vCPU-hours."]}}